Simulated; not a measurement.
{"series": "Decomposition of MO2Br2 in the gas", "what_changes": "the metal M", "about": "These values are gathered from the members' own records, and the series may have further members that aren't given here. A pair of members is compared in the methods that have both. The methods disagree on it if two put it in opposite orders, each by more than any stated margin, and it's otherwise too close to tell if one is within that margin. Signs are counted likewise. A percentage is null where the mean size is within the margin. Agreement between methods doesn't show that they're right.", "quantities": [{"quantity": "log10 of the forward rate per second of the first step of decomposition, or of a ceiling on it, at 300 °C", "methods_and_checks": ["Single points in Gaussian bases in the DFT code, on PBE0-D3(BJ) structures, for the single steps that a search with the learned potential OrbMol-v2 found likeliest. Saddles have transition-state theory's rates, and bonds that break without one a ceiling, from rejoining at every collision. The rates are for 10 Pa of the vapour in 100 Pa of N2, and are forward ones alone, so less is lost where the products rejoin. Surfaces, chains and routes of several steps aren't counted, and can be far faster. Against 5 measured rates of silanes' and aluminium alkyls' eliminations at high pressure, the rates were off by a mean factor of 18.1 in ωB97M-V, 19.8 in PBE0-D3(BJ) and 86.0 in r²SCAN-D4. As free-energy barriers, in ωB97M-V, 8 differences between them of over 0.2 eV (0.68 on average) were 29% off, and 100% had the right sign. So ωB97M-V missed our pass mark (tenfold, with differences under 50% off and 85% right in sign). No transition metal's rate was checked, nor the slowing at low pressure."], "members": [{"member": "MoO2Br2", "note": "In ωB97M-V at 300 °C the fastest is MoO2Br2 → MoO2Br + Br, which has only a ceiling. Each channel is weighted by the share of the formula units that are in its reactant. Its own record has doubts.", "ωB97M-V": -14.4, "PBE0-D3(BJ)": -16.1, "r²SCAN-D4": -17.5, "ωB97M(2)": -16.5, "CCSD(T)": -15.8}, {"member": "WO2Br2", "note": "In ωB97M-V at 300 °C the fastest is WO2Br2 → WO2Br + Br, which has only a ceiling. It's for single molecules, with no oligomer counted. Its own record has doubts.", "ωB97M-V": -17.2, "PBE0-D3(BJ)": -18.7, "r²SCAN-D4": -19.6, "ωB97M(2)": -19.1, "CCSD(T)": -18.5}], "agreement": {"margin": 0.5, "all methods": {"on_each_member's_sign": {"agree": 2, "disagree": 0}, "on_each_pair's_order": {"agree": 1, "disagree": 0}}, "PBE0-D3(BJ) against ωB97M-V": {"on_each_member's_sign": {"agree": 2, "disagree": 0}, "on_each_pair's_order": {"agree": 1, "disagree": 0}, "mean_difference": -1.6, "mean_absolute_difference_as_percent_of_the_mean_size": 10.1, "mean_absolute_difference_in_changes_between_members_as_percent_of_their_mean_size": 7.1}, "r²SCAN-D4 against ωB97M-V": {"on_each_member's_sign": {"agree": 2, "disagree": 0}, "on_each_pair's_order": {"agree": 1, "disagree": 0}, "mean_difference": -2.75, "mean_absolute_difference_as_percent_of_the_mean_size": 17.4, "mean_absolute_difference_in_changes_between_members_as_percent_of_their_mean_size": 25.0}, "ωB97M(2) against ωB97M-V": {"on_each_member's_sign": {"agree": 2, "disagree": 0}, "on_each_pair's_order": {"agree": 1, "disagree": 0}, "mean_difference": -2.0, "mean_absolute_difference_as_percent_of_the_mean_size": 12.7, "mean_absolute_difference_in_changes_between_members_as_percent_of_their_mean_size": 7.1}, "CCSD(T) against ωB97M-V": {"on_each_member's_sign": {"agree": 2, "disagree": 0}, "on_each_pair's_order": {"agree": 1, "disagree": 0}, "mean_difference": -1.35, "mean_absolute_difference_as_percent_of_the_mean_size": 8.5, "mean_absolute_difference_in_changes_between_members_as_percent_of_their_mean_size": 3.6}}}]}